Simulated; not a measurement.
{"formula": "RbTl3U2Se6", "space_group": "C2/m", "property": "relaxed structure and formation energy", "method": {"name": "r²SCAN+rVV10", "program": "dft", "known_error": "On compounds of Pa to Cm in our tests, with or without rVV10, it missed over 50 measured formation enthalpies by 0.07 to 0.08 eV per atom and 147 volumes by 2.2% on average. Its competing phases and elements may have used any of our builds. Put on one zero, their energies agreed within 0.13 meV per atom in nine of ten, but about one magnetic run in fifty ended in another state."}, "notes": ["A learned potential took the relaxation's first steps, and DFT finished it. No distortion of lower symmetry was looked for, except any that an order of spins or orbitals brings, so the crystal may be unstable against one.", "The values with spin–orbit coupling rest on a further run, with no atom moved and the spins started along c. All the others leave it out. With Pa to Cm we haven't tested the coupling's effect on the formation energy against measurement, and it can differ much between functionals and between programs.", "The hull is built from a list of measured and predicted phases of these elements, in the same method. Most of those were relaxed by a learned potential and then loosely by DFT, which in a few left the potential's cell as it was.", "In our tests the cohesive energies of Th to Cm missed by up to 1 eV per atom.", "Without spin–orbit coupling, which lowers free atoms of Tl, Pb, Bi and Po, the cohesive energy is too high.", "A label such as Tl1 counts that element's sites, in the structure's order.", "The formation energy is relative to bcc Rb, hcp Tl, α-U and trigonal Se.", "Our list of phases has no other structure of this formula, so none was compared.", "A partly filled 5f shell has several states in r²SCAN, and a calculation can end in one that is up to 0.1 eV per atom above the lowest, with another gap and another ranking of the magnetic orders.", "The moments on uranium are the spins alone, without the orbital moment, which opposes the spin and is usually as large or larger. The real moments on uranium, and their order, may be quite different, or they may vanish.", "Uranium has no stable isotope, so this crystal is radioactive.", "Its gap is called direct or indirect in the zone of the magnetic cell, which is twice as large as the crystal's primitive cell and folds its bands. r²SCAN puts the filled 5f levels of uranium too high and the empty ones too low, so the real gap may be much wider than r²SCAN's.", "Its band edges weren't searched for again with spin–orbit coupling, so its gap with that may be too wide. Its two gaps alone don't show whether spin–orbit coupling has inverted the bands.", "With spin–orbit coupling a gap in r²SCAN+rVV10 is usually too narrow, unless the bands are inverted, so it needn't be nearer the real one than the gap without.", "r²SCAN+rVV10 can choose the wrong magnetic order, or give one to a crystal that really has none."], "values": {"formation_energy_eV_per_atom": -1.128, "energy_above_hull_meV_per_atom": 40, "cohesive_energy_eV_per_atom": 4.14, "band_gap_eV": 0.37, "gap_is_direct": false, "least_direct_gap_eV": 0.39, "density_g_per_cm3": 7.27, "volume_Å3_per_atom": 31.37, "magnetic_order": "antiferromagnetic", "kind_of_order_is_decided_in_this_method": true, "net_moment_μB_per_formula_unit": 0.0, "formation_energy_with_spin_orbit_eV_per_atom": -1.094, "band_gap_with_spin_orbit_eV": 0.24, "dimensions_of_bonding": 3, "is_polar": false, "nearest_neighbours_Å": {"U–Se": 2.65, "Tl–Se": 3.08, "Rb–Se": 3.28}, "neighbours": {"Rb": "6 Se (4 at 3.28 and 2 at 3.53 Å)", "Tl1": "6 Se (4 at 3.14 and 2 at 3.39 Å) [TlSe₆ octahedron, angles 75 to 105°]", "Tl2": "6 Se at 3.08 to 3.69 Å [TlSe₆ octahedron, uneven bonds, angles 78 to 100°]", "U": "6 Se (1 at 2.65, 3 at 2.88 and 2 at 2.97 Å) [USe₆ octahedron, uneven bonds, angles 85 to 97°]", "Se1": "3 U (1 at 2.88 and 2 at 2.97 Å) and 3 Tl (2 at 3.38 and 1 at 3.39 Å)", "Se2": "2 U at 2.88 Å, 3 Tl (1 at 3.08 and 2 at 3.41 Å) and 1 Rb at 3.53 Å", "Se3": "1 U at 2.65 Å, 3 Tl (2 at 3.14 and 1 at 3.69 Å) and 2 Rb at 3.28 Å"}, "lowest_mixture_of_other_formulas": [{"formula": "Rb2U2Se5", "space_group": "Cmce", "share_of_atoms": 0.375, "formation_energy_eV_per_atom": -1.573, "structure_is_from": "Alexandria"}, {"formula": "Tl4USe4", "space_group": "C2/m", "share_of_atoms": 0.375, "formation_energy_eV_per_atom": -0.854, "structure_is_from": "Alexandria"}, {"formula": "Tl2USe3", "space_group": "Fddd", "share_of_atoms": 0.25, "formation_energy_eV_per_atom": -1.031, "structure_is_from": "Alexandria"}], "energy_above_that_mixture_meV_per_atom": 40}, "structure": {"cell": {"a": 19.649, "b": 4.311, "c": 9.114, "beta": 102.77}, "sites": [["Rb", "2a", 0, 0, 0], ["Tl", "2c", 0, 0, 0.5], ["Tl", "4i", 0.3432, 0, 0.168], ["U", "4i", 0.3258, 0, 0.666], ["Se", "4i", 0.1765, 0, 0.5587], ["Se", "4i", 0.1833, 0, 0.1298], ["Se", "4i", 0.4642, 0, 0.7225]], "relaxed_in": "r²SCAN+rVV10", "before_relaxation": {"source": "a calculated one from the Alexandria database", "space_group": "C2/m", "cell": {"a": 20.143, "b": 4.268, "c": 9.306, "beta": 103.59}, "sites": [["Rb", "2a", 0, 0, 0], ["Tl", "2c", 0, 0, 0.5], ["Tl", "4i", 0.3378, 0, 0.17], ["U", "4i", 0.3251, 0, 0.6599], ["Se", "4i", 0.1778, 0, 0.5557], ["Se", "4i", 0.1815, 0, 0.1363], ["Se", "4i", 0.4612, 0, 0.7186]]}}, "notes_on_the_results": {"notes": ["Through its 6 Se, Tl1 shares edges with 6 Tl and 4 U, and corners with 2 U. Through its 6 Se, Tl2 shares edges with 6 Tl and 4 U, and corners with 5 U. Through its 6 Se, U shares edges with 6 Tl and 4 U, and corners with 6 Tl. That count leaves out Rb."]}, "run_times": {"relaxation_and_ground_state": ["The learned potential PET-OMat, first guess at the structure, which DFT may not use (12 atoms): 8 s on 4 vCPUs (Intel Xeon).", "r²SCAN+rVV10 single point (12 atoms, 24 k-points, spin-polarised): 2.7 min on 4 vCPUs (Intel Xeon).", "r²SCAN+rVV10 single point, 8 runs (spin-polarised): from 64 s (12 atoms, 96 k-points, light settings) to 6.2 min (12 atoms, 120 k-points) on 16 vCPUs (Intel Xeon), summing to 30 min.", "r²SCAN+rVV10 single point (48 atoms, 36 k-points, spin-polarised): 4.2 h on 32 vCPUs (Intel Xeon).", "r²SCAN+rVV10 relaxation, 4 runs (spin-polarised): from 3.5 min (12 atoms, 108 k-points, 2 steps) to 9.2 min (12 atoms, 108 k-points, 9 steps) on 16 vCPUs (Intel Xeon), summing to 25 min.", "r²SCAN+rVV10 single point (12 atoms, 60 k-points, light settings): 24 s on 4 vCPUs (Intel Xeon).", "r²SCAN+rVV10 single point, 8 runs (spin-polarised): from 19 s (12 atoms, 60 k-points, light settings) to 8.8 min (48 atoms, 36 k-points) on 16 vCPUs (Intel Xeon), summing to 17 min.", "r²SCAN+rVV10 relaxation, with its SCF unconverged (48 atoms, 18 k-points, spin-polarised): 22 min on 16 vCPUs (Intel Xeon).", "r²SCAN+rVV10 relaxation, unfinished (48 atoms, 18 k-points, spin-polarised): 5.0 h on 32 vCPUs (Intel Xeon).", "r²SCAN+rVV10 single point with band energies, 3 runs (24 atoms, spin-polarised): from 6.2 min (18 k-points, bands at 13 k-points) to 25 min (72 k-points, bands at 20 k-points) on 16 vCPUs, summing to 40 min.", "r²SCAN+rVV10+SOC single point with band energies (24 atoms, 18 k-points, bands at 13 k-points): 2.4 min on 16 vCPUs (Intel Xeon).", "Together these used 330 vCPU-hours."]}}